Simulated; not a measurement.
{"formula": "ScAlO3", "space_group": "Pnma", "property": "barrier to an ion's migration", "of": {"ion": "Sc", "charge": 3, "mechanism": "vacancy", "path": "the easiest"}, "method": {"name": "HSE06 in a supercell, on paths from nudged elastic bands in the learned potential PET-MAD", "program": "The DFT code, with UPET 0.3.1 and ASE 3.30 for the paths", "known_error": "In our tests on 21 barriers of charged defects in insulators, nearly all of them vacancies, HSE06 missed the measured one by 0.16 eV on average and was too low in 17, where r²SCAN missed by 0.13 eV; none of those had a charge of over 2, for which supercells err more; the highest of those barriers is about 2.7 eV."}, "notes": ["The barrier is the least energy, above the lowest form of one isolated vacancy, at which the hops that were found join into an endless path. The energy to make the vacancy, its binding to other defects, and zero-point motion are left out.", "The potential's own figures and the size corrections come from structures that the learned potential PET-MAD relaxed and DFT didn't. The potential was trained on r²SCAN, and has no notion of charge.", "Each energy has its own size correction, for the strain between the defect and its periodic copies, which the potential finds in a cell of 320 atoms. By a sum over point charges, the charge's interaction with its copies makes the barrier too high by about 2.0 eV divided by the static permittivity, which wasn't calculated.", "HSE06 samples the supercell's whole zone with one special k-point.", "Fixed settings of the search for hops, unless a run says otherwise: BFGS relaxes the defect's forms to 0.015 eV/Å or for 150 steps, whichever comes first. Each hop is first relaxed halfway along, in up to 5 of the roomiest ways past the atoms in between. Only hops that may bear on a barrier, and a few more, get a band, by one of those ways. Another way gets one only if its middle lies below that band's top, so a lower way can be missed. A band starts with 5 to 9 images between its ends, and has springs of 1 eV/Å² and the improved tangent. FIRE moves it to 0.3 eV/Å or for 25 steps, and then, with its top image climbing and looser limits for the others, to 0.04 eV/Å or for 80 steps. A band that passes a resting place is split there. A top image that hasn't settled is then moved on its own, by BFGS. A hop is given up if its ends relax to other places, if over 0.12 eV/Å is left on its top image, or if an atom jumps over 2.2 Å between images. In a larger cell BFGS relaxes each form and saddle to 0.01 eV/Å or for 110 steps, with a saddle kept from moving along its band. Any band still running 120 minutes into the search is stopped, and so is any relaxation at 180 minutes.", "Fixed settings of DFT's correction of a hop: it takes up to 10 quasi-Newton steps, which start from the potential's force constants and move no atom over 0.2 Å. They end once the next is predicted to change the energy by under 0.02 eV, or 0.06 after the last that is allowed, and that change is added. A saddle whose first forces reach 0.15 eV/Å (rms) is also tested by a step off it, if any step is left. HSE06 takes its own such steps after the semilocal functional's, from that one's geometry and force constants wherever it has settled the cell.", "The remaining notes are on the crystal's structure and ground state.", "The gap in r²SCAN is typically 20 to 30% too narrow, by our tests."], "caution": "Some of these results are doubtful; see the notes after them.", "structure": {"cell": {"a": 5.223, "b": 7.211, "c": 4.929}, "sites": [["Sc", "4c", 0.0695, 0.25, 0.4784], ["Al", "4a", 0, 0, 0], ["O", "4c", 0.4555, 0.25, 0.6208], ["O", "8d", 0.1947, 0.5617, 0.6915]], "relaxed_in": "r²SCAN", "starting_structure": "a measured one from the Crystallography Open Database"}, "values": {"barrier_eV": 3.37, "path_crosses_the_crystal": "along a", "hops_calculated_in_DFT": [{"between": "two Sc sites", "length_Å": 3.74, "direction": "along ⟨101⟩", "saddle_above_the_lowest_form_eV": 3.37}, {"between": "two Sc sites", "length_Å": 3.68, "saddle_above_the_lowest_form_eV": 3.49}, {"between": "two Sc sites", "length_Å": 3.45, "direction": "along ⟨101⟩", "saddle_above_the_lowest_form_eV": 3.74}], "neighbours_of_the_moving_ion": {"at_the_limiting_saddle": "4 O at 1.87 to 2.12 Å, 2 more O at 2.67 Å and 4 Al at 2.71 to 2.75 Å", "nearest_other_atom_there": "O at 3.19 Å", "nearest_O_there_had_they_not_moved": "1.41 to 2.26 Å", "nearest_O_when_it_is_on_its_lattice_site": "6 at 2.06 to 2.31 Å"}, "size_correction_in_the_barrier_eV": -0.17, "by_the_learned_potential_alone": {"barrier_eV": 3.54, "energies_along_the_limiting_hop_without_size_correction_eV": [0.01, 0.46, 2.23, 3.7, 2.59, 1.62, 1.15, 0.5, 0.0], "limiting_hop_bows_by_Å": 0.5}}, "ground_state": {"method": "r²SCAN", "program": "dft", "energy_above_hull_meV_per_atom": 15, "magnetic_order": "none"}, "notes_on_the_results": {"notes": ["The supercell has 80 atoms and repeats every 9.9 Å, with the crystal's lattice held. The vacancy is made by removing Sc³⁺, against a uniform background charge, so no polaron goes with it. A real vacancy may take a lower charge than that. The lattice is r²SCAN's, and HSE06's own could give another barrier. The potential has no notion of charge, so its own energies may be those of another charge.", "For comparison, r²SCAN by the DFT code puts the limiting saddle 3.48 eV above the same form of the vacancy, with the same correction for the cell's size, where HSE06 has 3.37.", "On the vacancy as r²SCAN had relaxed it, HSE06 found forces of 0.12 eV/Å (rms), and took 1 step, which moved atoms by up to 0.02 Å. On the saddle as r²SCAN had relaxed it, HSE06 found forces of 0.07 eV/Å (rms), for which the change from relaxing, under 0.02 eV, was only estimated.", "HSE06's barrier was sought only for the easiest path. In the semilocal functional, the easiest path takes 3.48 eV, and joining hops into one network in all three directions takes 3.61 eV, by a calculation that rests partly on structures which only the potential relaxed.", "The potential's own barrier is rough, as any over 3 eV is, since a potential learns few cells that are so squeezed.", "In the supercell the potential has 3.70 eV for the saddle that limits its own easiest path, and on the same structures, with no atom moved, a second potential, PET-OMat, has 3.79 eV.", "The search follows a limited number of forms and hops, and can miss a lower path. Of 6 candidate hops, 3 were followed to a saddle."]}, "run_times": {"this_property": ["HSE06 single point, 8 runs: from 10 s (20 atoms, 24 k-points) to 37 s (79 atoms, 1 k-point, charged cell) on 16 vCPUs (AMD EPYC), summing to 3.7 min.", "r²SCAN single point, 15 runs: from 6 s (20 atoms, 24 k-points) to 18 s (79 atoms, 1 k-point, charged cell) on 4 vCPUs (AMD EPYC), summing to 3.7 min.", "The learned potential PET-MAD, relaxations and nudged elastic bands for a vacancy's hops, then single points of the smaller cell in PET-OMat (79 atoms, at least 3 paths, minima and saddles relaxed again with 319 atoms): 6.5 min on 16 vCPUs (AMD EPYC).", "The learned potential PET-MAD, finite-difference Hessian to precondition DFT's steps, 4 runs (79 atoms): 83 s to 2.0 min each on 4 vCPUs (AMD EPYC), summing to 6.9 min.", "Together these used 3.4 vCPU-hours."]}}